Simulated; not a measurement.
{"formula": "Sr2AlO3F", "space_group": "P4/nmm", "property": "electronic permittivity and Born charges", "method": {"name": "HSE06 perturbation theory, with the ions held, on the structure from r²SCAN", "program": "dft", "known_error": "In our tests of HSE06 on 19 crystals without moments, the electronic permittivity was typically 2% from the measured one, and at worst 35% too low."}, "notes": ["The indices and the reflectance, at normal incidence, hold well below the gap and above the vibrations, and the polarisability is by Clausius and Mossotti's relation. A single permittivity is a mean over directions, and the single index and the reflectance follow from the mean electronic permittivity. The principal indices are listed lowest first, and the birefringence is their spread.", "Tensors have x along a and y in the plane of a and b, and a Born tensor is that of the atom at its site's listed position, with a row for each direction of the field. An element's sites are numbered in the structure's order.", "The structure's stability wasn't tested in HSE06.", "The remaining notes are on the crystal's structure and ground state.", "The gap in r²SCAN is typically 20 to 30% too narrow, by our tests."], "structure": {"origin_choice": 2, "cell": {"a": 3.725, "c": 13.21}, "sites": [["Sr", "2c", 0.25, 0.25, 0.1018], ["Sr", "2c", 0.25, 0.25, 0.3765], ["Al", "2c", 0.25, 0.25, 0.7743], ["O", "2c", 0.25, 0.25, 0.9117], ["O", "4f", 0.75, 0.25, 0.2513], ["F", "2c", 0.25, 0.25, 0.5686]], "relaxed_in": "r²SCAN", "starting_structure": "a calculated one, made by putting other elements into a structure from the Materials Project or the Crystallography Open Database and relaxing it with the learned potential PET-OMat"}, "values": {"electronic_permittivity": 3.0, "refractive_index": 1.73, "principal_refractive_indices": [1.721, 1.736, 1.736], "birefringence": 0.015, "reflectance_below_the_gap": 0.072, "electronic_polarisability_Å3_per_formula_unit": 8.74, "electronic_permittivity_tensor": [[3.01, 0, 0], [0, 3.01, 0], [0, 0, 2.96]], "born_charges_e": [{"site": "Sr1", "mean": 2.38, "tensor": [[2.41, 0, 0], [0, 2.41, 0], [0, 0, 2.33]]}, {"site": "Sr2", "mean": 2.47, "tensor": [[2.31, 0, 0], [0, 2.31, 0], [0, 0, 2.78]]}, {"site": "Al", "mean": 2.78, "tensor": [[3.07, 0, 0], [0, 3.07, 0], [0, 0, 2.19]]}, {"site": "O1", "mean": -2.11, "tensor": [[-2.07, 0, 0], [0, -2.07, 0], [0, 0, -2.2]]}, {"site": "O2", "mean": -2.07, "tensor": [[-2.05, 0, 0], [0, -2.48, 0], [0, 0, -1.7]]}, {"site": "F", "mean": -1.37, "tensor": [[-1.2, 0, 0], [0, -1.2, 0], [0, 0, -1.71]]}]}, "ground_state": {"method": "r²SCAN", "program": "dft", "energy_above_hull_meV_per_atom": 17, "magnetic_order": "none"}, "run_times": {"this_property": ["HSE06 single point (14 atoms, 16 k-points): 5 s on 16 vCPUs (Intel Xeon).", "HSE06 DFPT permittivity and Born charges with their ground state (14 atoms, 16 k-points, further k-points of its own for the field's response): 14 s on 16 vCPUs (AMD EPYC).", "Together these used 5.1 vCPU-minutes."]}}